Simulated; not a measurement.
{"step": "SiH2I2* → SiH2I* + I*", "face": "Mo(110)", "about": "Part of a network of reactions for the thermal atomic layer deposition of Mo on itself. The slab was cut from the crystal at rev-vdW-DF2's lattice (a = 3.149 Å), and is 6.7 Å thick, with its lowest 50% of atoms held. In rev-vdW-DF2's tests of this slab with Cl, CO and an adatom, a finer k-mesh than the energies' moved an energy of adsorption by up to 0.03 eV (1.5%), a wider cell (where the site was the same) by 0.02 eV (0.8%), and more held layers by 0.02 eV (0.9%), where the percentages are of those energies' mean size. ", "method": "Plane-wave PAW DFT in our DFT code. rev-vdW-DF2 made the structures and vibrations, from starts that learned potentials proposed, and r²SCAN+rVV10, optB88-vdW and RPBE are single points on those structures. optB88-vdW is close kin to rev-vdW-DF2, so their agreement shows little, and RPBE has no dispersion, so it binds large fragments too weakly. A star marks what is adsorbed. Each fragment is alone in its cell on a clean face, where a film that grows is crowded and rough. Energies are electronic, with no zero-point energy unless they say so. The slab is Mo64, with its lowest 32 atoms held, in a cell of 1.12 nm² by 25 Å, with a dipole correction. Its k-mesh is 2×2 shifted for structures and 3×3 for energies, which are extrapolated from a Gaussian smearing of 0.2 eV. Each energy had a search for lower electronic states. rev-vdW-DF2's also tested for a magnet, and the other methods have spin only where it found one. Wavenumbers are with the slab held still, so by the reduced mass the stretch of a bond to one of its atoms is too low, by up to about half where that atom is much the lighter. Reactants and products are each at their lowest found, and apart, from runs that aren't among those timed here. For a metal complex that any cycle doses, a whole silane, H2, O2, O3 and N2O, that is only among the forms in which it lands from the gas. Free molecules and solids were relaxed in rev-vdW-DF2 too, in cells and meshes of their own, and each method has one cutoff for them and the slab. Atoms count as bonded within 1.22 times the sum of their covalent radii plus 0.1 Å, and hollows of different stacking aren't told apart.", "search": "The learned potential PET-MAD began 18 scans and 40 guesses with the bonds half made, and refined the lowest, which it also tried at 24 other places. Another learned potential climbed from 32 copies of the lowest tops. DFT tried 2 of the lowest paths, and a lower one may exist. Moves between sites and conformers are taken to be faster than the step. One calculator jumped between all these structures, which is the likely cause of any warning on its trajectory's energy.", "known_errors": ["Against 15 barriers of small molecules on Ru, Rh, Ir and NiAl, derived from measurements (three are those of functionals that match molecular beams, one of them RPBE), the mean absolute error was 0.41 eV (46% of the mean size) in rev-vdW-DF2, 0.50 (55%) in r²SCAN+rVV10, 0.35 (39%) in optB88-vdW and 0.16 (18%) in RPBE. On average rev-vdW-DF2 put the 7 from the gas 0.56 eV (77%) too low, the 5 splittings on the surface 0.29 eV (31%) too low and the 3 recombinations 0.28 eV (22%) too high. In rev-vdW-DF2, 29 differences between them of over 0.2 eV (0.87 on average) were 58% off, and 86% had the right sign. So rev-vdW-DF2 missed our pass mark (0.2 eV and 25%, with differences under 50% off and 85% right in sign). RPBE met it. Trends between faces are barely tested. No measured case had a halogen, a precursor or a large ligand, or was on Mo or a silicide.", "A random 162 steps were searched again on PET-MAD alone, about three times as hard and from another seed. In rev-vdW-DF2 its top was over 0.1 eV lower (about 14% of a typical barrier) in 24, and that much higher in 11. Only 10 of the lower ones were converged saddles that lead to the products, and those were at most 0.5 eV lower.", "As a test of the program alone, VASP made r²SCAN+rVV10 single points on the same structures for 1099 steps of smaller fragments without spin. Its barriers differed from our DFT code's by a mean 0.004 eV (0.6% of their mean size), and by at most 0.03."], "outcome": "On the lowest proposed path DFT found no saddle, and its start relaxed straight to the products. The top is no stationary point: DFT relaxed it with its reacting coordinates held where PET-MAD's path was highest, and with springs on any other bond within the adsorbate that was about to part. Its distances from the slab were held too, as a first relaxation slid away from that point or was otherwise unsound.", "top_above_the_free_molecule_eV": {"rev-vdW-DF2": -0.77, "r²SCAN+rVV10": -0.79, "optB88-vdW": -0.79, "RPBE": -0.1, "range": "0.69 eV, 113% of their mean size (0.02 eV without RPBE)", "signs": "agree"}, "rates": {"about": "By transition-state theory, at kT/h over the highest in free energy of the top and the two sides, with no tunnelling, diffusion or count of equivalent paths. Where two fragments meet, a constant is per site, and is to be multiplied by both coverages. The adsorbate's atoms vibrate harmonically on a rigid slab, with imaginary modes and those under 50 cm⁻¹ raised to that, which understates the entropy of what is loosely bound.", "°C": [200, 300, 400], "backward": {"rev-vdW-DF2_zero_point_change_to_the_top_eV": 0.01, "rev-vdW-DF2_prefactor_over_the_top_at_300_°C_per_s": "5.3e+13", "log10_rate_constant_per_s": {"rev-vdW-DF2": [-24.0, -17.3, -12.7], "r²SCAN+rVV10": [-28.2, -20.8, -15.6], "optB88-vdW": [-22.2, -15.9, -11.4], "RPBE": [-19.3, -13.5, -9.4], "range": [8.9, 7.3, 6.2], "range_without_RPBE": [6.0, 4.9, 4.2]}}}, "in_rev-vdW-DF2": {"apart": {"I*": "I to 3 Mo", "SiH2I*": "Si to 3 Mo; H to 1 Mo (×2)"}, "along_the_path": {"top": {"eV_against_the_top_on_the_structures_mesh": 0.0, "parting_I1–Si2_Å": 3.03, "bonded": "I to 3 Mo"}, "after": {"eV_against_the_top_on_the_structures_mesh": -5.0, "parting_I1–Si2_Å": 5.07, "bonded": "I to 3 Mo (×2); Si to 4 Mo; H to 1 Mo"}}, "at_the_top": {"bonds_to_the_slab_Å": {"I1–Mo(s)": [2.81, 2.89, 3.04]}, "own_bonds_Å": {"I1–Si2": 3.03, "Si2–H3": 1.5, "Si2–H4": 1.5, "Si2–I5": 2.45}, "bader_charge_e": -0.3, "bader_charges_e": {"I1": -0.34, "Si2": 1.79, "H3": -0.62, "H4": -0.62, "I5": -0.5}, "work_function_eV": {"clean": 4.84, "with_it": 4.58}, "d_band_centre_of_the_bonded_atoms_when_clean_eV": -0.21, "largest_move_of_a_slab_atom_Å": 0.09, "wavenumbers_cm-1": "6i 8 22 26 52 65 84 105 233 341 566 603 872 2102 2147", "structure_Å": "I1 0.00 0.00 2.37; Si2 -1.21 -0.50 5.11; H3 -2.64 -0.09 5.21; H4 -0.38 0.22 6.13; I5 -1.01 -2.92 5.47; Mo(s) -0.27 -1.53 0.03; Mo(s) -1.27 1.13 0.03; Mo(s) 1.56 1.09 -0.01"}}, "notes": ["SiH2I2* has no energy, as it relaxed to SiH2* + 2 I*.", "Past the top further bonds part, to give SiH2* + 2 I*, so the path doesn't end at the equation's products, and any backward rate follows only from detailed balance."], "doubts": ["Some of these results are doubtful; see the notes after them."], "notes_on_the_results": {"doubts": ["On PET-MAD the molecule broke as it landed in 110 of 112 tries, so it probably also has a faster way to split than this one."]}, "run_times": ["a search for a fragment's poses with the learned potential PET-MAD (69 atoms): 393 s on 16 vCPUs (AMD EPYC).", "a search for a step's saddles with the learned potential PET-MAD (69 atoms): 1,180 s on 16 vCPUs (AMD EPYC).", "rev-vdW-DF2 search for a saddle and its ends in our DFT code, with the learned potential PET-MAD choosing the steps, 2 runs (69 atoms): 4,141 to 6,323 s each on 16 vCPUs (Intel Xeon).", "rev-vdW-DF2 relaxation of a slab in our DFT code (64 atoms): 29 s on 16 vCPUs (AMD EPYC).", "rev-vdW-DF2 single point on a slab in our DFT code, with a search for lower electronic states, 3 runs (64 to 69 atoms): 20 to 391 s each on 16 vCPUs (AMD EPYC).", "r²SCAN+rVV10 single point on a slab in our DFT code, with a search for lower electronic states, 2 runs (64 to 69 atoms): 166 to 368 s each on 16 vCPUs (AMD EPYC, Intel Xeon).", "optB88-vdW single point on a slab in our DFT code, with a search for lower electronic states, 2 runs (64 to 69 atoms): 41 to 124 s each on 16 vCPUs (AMD EPYC, Intel Xeon).", "RPBE single point on a slab in our DFT code, with a search for lower electronic states, 2 runs (64 to 69 atoms): 45 to 60 s each on 16 vCPUs (AMD EPYC).", "searches for saddles and their ends with a learned potential, and not DFT (69 atoms): 17 s on one shared H100.", "rev-vdW-DF2 relaxation of a held top in our DFT code, with the learned potential PET-MAD choosing the steps, 2 runs (69 atoms): 120 to 159 s each on 16 vCPUs (AMD EPYC, Intel Xeon).", "rev-vdW-DF2 force constants of an adsorbate by finite differences in our DFT code (69 atoms): 891 s on 16 vCPUs (Intel Xeon)."]}